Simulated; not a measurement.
{"formula": "Sc2Rh3O8", "space_group": "C2/m", "property": "Bader charges", "method": {"name": "r²SCAN, with Bader's analysis of the density", "program": "our DFT code", "known_error": "In our tests on over 100 crystals, our DFT code's and VASP's mean charges of an element differed by 0.01 e in the median, and by about 0.3 e at most, in perchlorates, where our DFT code's match a calculation with all the electrons."}, "notes": ["Sites are numbered by element in the order of the structure's list, and are given only where an element's atoms differ by 0.05 e or more.", "A Bader charge is not an oxidation state: in a salt it's usually smaller, and in an alloy it also counts how the atoms share the space.", "Our own script averages the atoms' charges, and gives any maximum of the density on a bond between two like atoms of a non-metal or metalloid to those atoms.", "Electrons between the atoms, as in an electride, count as an atom's unless the density has a maximum there.", "The remaining notes are on the crystal's structure and ground state.", "Without a U, r²SCAN can turn an insulating oxide or halide with moments into a metal.", "r²SCAN can give a metal moments that are too large, or that the real one lacks, and can choose the wrong order."], "structure": {"cell": {"a": 10.533, "b": 5.937, "c": 5.05, "beta": 109.85}, "sites": [["Sc", "4i", 0.2746, 0, 0.8426], ["Rh", "2a", 0, 0, 0], ["Rh", "4h", 0, 0.2593, 0.5], ["O", "4i", 0.1063, 0, 0.4199], ["O", "4i", 0.3892, 0, 0.5897], ["O", "8j", 0.1226, 0.2309, 0.9064]], "relaxed_in": "r²SCAN", "starting_structure": "a calculated one from the Alexandria database"}, "values": {"mean_charges_e": {"Sc": 2.12, "Rh": 1.46, "O": -1.08}, "charges_of_unlike_sites_e": {"Rh1": 1.42, "Rh2": 1.47, "O1": -1.0, "O2": -1.05, "O3": -1.13}, "mean_basin_volumes_Å3": {"Sc": 9.3, "Rh": 11.2, "O": 12.1}}, "ground_state": {"method": "r²SCAN", "program": "our DFT code", "energy_above_hull_meV_per_atom": 73, "magnetic_order": "ferromagnetic"}, "run_times": {"this_property": ["Our DFT code, r²SCAN single point with Bader charges (13 atoms, 720 k-points, spin-polarised): 52 s on 16 vCPUs (AMD EPYC)."]}}